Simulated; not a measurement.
{"formula": "Lu2TiO5", "space_group": "Pnma", "property": "band gap", "method": {"name": "HSE06, without phonons or spin–orbit coupling, but for the values that name the coupling", "program": "dft"}, "notes": ["HSE06's band edges were sought on its k-mesh, at points where the ground state's bands lie at or near their edges, and where its own levels pointed to a narrower gap. So a place that symmetry doesn't fix is usually taken from those bands, and is only rough.", "The change that spin–orbit coupling makes to the gap is from HSE06 made self-consistent with it.", "Coordinates of k are in the reciprocal axes of the conventional cell."], "caution": "The crystal's structure or ground state is in some doubt; see the notes after the results.", "values": {"band_gap_eV": 4.85, "gap_type": "indirect", "valence_top_at": "Γ", "conduction_bottom_at": "zone-boundary point k = (0.5, 0, 0)", "least_direct_gap_eV": 4.89, "least_direct_gap_at": "near k = (0.33, 0, 0)", "band_gap_with_spin_orbit_eV": 4.83, "least_direct_gap_with_spin_orbit_eV": 4.87}, "structure": {"cell": {"a": 7.251, "b": 3.573, "c": 15.155}, "sites": [["Lu", "4c", 0.0883, 0.25, 0.0895], ["Lu", "4c", 0.1444, 0.25, 0.7342], ["Ti", "4c", 0.1236, 0.25, 0.426], ["O", "4c", 0.2808, 0.25, 0.3292], ["O", "4c", 0.3472, 0.25, 0.5019], ["O", "4c", 0.3919, 0.25, 0.1493], ["O", "4c", 0.4216, 0.25, 0.9537], ["O", "4c", 0.4146, 0.25, 0.679]], "relaxed_in": "r²SCAN", "starting_structure": "a calculated one from the Materials Project"}, "ground_state": {"method": "r²SCAN", "program": "dft", "energy_above_hull_meV_per_atom": 15, "band_gap_eV": 3.41, "magnetic_order": "none"}, "notes_on_the_results": {"notes": ["The remaining notes are on the crystal's structure and ground state.", "The crystal lies 15 meV per atom above another structure of this formula, one from the Materials Project in space group Pnma too but with its atoms arranged differently."], "on_the_method": {"known_error": "In our tests on 35 oxides of early transition metals to which it gave over 4 eV, HSE06's gap was always wider than the measured one, mostly an edge of absorption, by 1.0 eV on average."}}, "run_times": {"this_property": ["HSE06 single point with band energies (32 atoms, 18 k-points, bands at 6 k-points): 58 s on 16 vCPUs (AMD EPYC).", "r²SCAN+SOC single point with band energies (32 atoms, 16 k-points, with a search for the band edges over many further k-points): 29 s on 16 vCPUs (AMD EPYC).", "HSE06+SOC single point with band energies (32 atoms, 18 k-points, bands at 1 k-point): 3.6 min on 32 vCPUs (AMD EPYC).", "Together these used 2.3 vCPU-hours."]}}